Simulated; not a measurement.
{"formula": "CaCuAs2", "space_group": "Cmcm", "property": "relaxed structure and formation energy", "method": {"name": "r²SCAN", "program": "dft", "known_error": "On compounds other than oxides and halides in our tests, it missed measured formation enthalpies by 0.06 eV per atom and volumes by 1.6% on average. Its competing phases and elements may have used any of our builds. Put on one zero, their energies agreed within 0.13 meV per atom in nine of ten, but about one magnetic run in fifty ended in another state."}, "notes": ["A learned potential took the relaxation's first steps, and DFT finished it. No distortion of lower symmetry was looked for, except any that an order of spins or orbitals brings, so the crystal may be unstable against one.", "The hull is built from a list of measured and predicted phases of these elements, in the same method. Most of those were relaxed by a learned potential and then loosely by DFT, which in a few left the potential's cell as it was.", "In our tests the cohesive energies of 22 transition metals missed by 0.4 eV per atom on average, and a compound carries its elements' errors in proportion.", "The states at the Fermi level are averaged over about 0.1 eV.", "A label such as As1 counts that element's sites, in the structure's order.", "The formation energy is relative to fcc Ca, fcc Cu and black As (not its usual form)."], "values": {"formation_energy_eV_per_atom": -0.639, "energy_above_hull_meV_per_atom": 72, "cohesive_energy_eV_per_atom": 3.57, "band_gap_eV": 0.0, "states_at_fermi_level_per_eV_per_atom": 0.27, "unenhanced_sommerfeld_coefficient_mJ_per_K2_per_mol_of_atoms": 0.63, "density_g_per_cm3": 5.31, "volume_Å3_per_atom": 19.81, "magnetic_order": "none", "dimensions_of_bonding": 3, "is_polar": false, "nearest_neighbours_Å": {"Cu–As": 2.38, "Ca–As": 3.08}, "neighbours": {"Ca": "10 As at 3.08 to 3.36 Å and 4 Cu at 3.35 Å", "Cu": "5 As (1 at 2.38, 2 at 2.44 and 2 at 2.55 Å) [distorted CuAs₅ square pyramid]", "As1": "1 Cu at 2.38 Å, 2 As at 2.55 Å and 6 Ca (2 at 3.08 and 4 at 3.34 Å)", "As2": "4 Cu (2 at 2.44 and 2 at 2.55 Å) and 4 Ca (2 at 3.11 and 2 at 3.36 Å)"}, "shortest_distances_of_other_pairs_Å": {"Cu–Cu": 3.89}, "lowest_mixture_of_other_formulas": [{"formula": "Ca2Cu3As4", "space_group": "C222", "share_of_atoms": 0.562, "formation_energy_eV_per_atom": -0.649, "structure_is_from": "our own calculations"}, {"formula": "CaAs3", "space_group": "P-1", "share_of_atoms": 0.25, "formation_energy_eV_per_atom": -0.675, "structure_is_from": "the Materials Project"}, {"formula": "CaCuAs", "space_group": "P6_3/mmc", "share_of_atoms": 0.188, "formation_energy_eV_per_atom": -0.946, "structure_is_from": "the Materials Project"}], "energy_above_that_mixture_meV_per_atom": 72}, "structure": {"cell": {"a": 4.21, "b": 16.282, "c": 4.625}, "sites": [["Ca", "4c", 0, 0.1048, 0.25], ["Cu", "4c", 0, 0.3212, 0.25], ["As", "4c", 0, 0.467, 0.25], ["As", "4c", 0, 0.7451, 0.25]], "relaxed_in": "r²SCAN", "before_relaxation": {"source": "a calculated one from the Alexandria database", "space_group": "Cmcm", "cell": {"a": 4.189, "b": 16.541, "c": 4.694}, "sites": [["Ca", "4c", 0, 0.1037, 0.25], ["Cu", "4c", 0, 0.3223, 0.25], ["As", "4c", 0, 0.4669, 0.25], ["As", "4c", 0, 0.7442, 0.25]]}}, "notes_on_the_results": {"notes": ["Through its 10 As, Ca shares faces with 6 Ca and 5 Cu, edges with 8 Ca, and corners with 4 Ca and 6 Cu. Through its 5 As, Cu shares faces with 5 Ca, edges with 4 Cu, and corners with 6 Ca and 4 Cu (Cu–As–Cu 119 to 130°).", "Another structure of this formula, one from Alexandria in space group Pnma, lies 43 meV per atom below the crystal. That structure has a formation energy of −0.682 eV per atom and 20.0 Å³ per atom, and is listed with 16 atoms in its primitive cell. On its own mesh of k-points, that structure's gap is zero in r²SCAN.", "No moments survive from a start with parallel spins."]}, "run_times": {"relaxation_and_ground_state": ["The learned potential PET-MAD, first guess at the structure, which DFT may not use (8 atoms): 13 s on 4 vCPUs (AMD EPYC).", "r²SCAN single point, 4 runs (8 atoms): from 16 s (216 k-points, light settings) to 29 s (540 k-points) on 4 vCPUs (Intel Xeon), summing to 90 s.", "r²SCAN relaxation, 2 runs (8 atoms): 5 s (280 k-points, 5 steps) and 8 s (540 k-points, 6 steps) on 16 vCPUs (AMD EPYC).", "r²SCAN single point with band energies (8 atoms, 280 k-points, bands at 239 k-points): 5 s on 16 vCPUs (AMD EPYC).", "Together these used 12 vCPU-minutes."]}}